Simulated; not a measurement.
{"formula": "ZrGe", "space_group": "Fm-3m", "property": "band gap", "method": {"name": "HSE06, without phonons or spin–orbit coupling", "program": "dft", "known_error": "In our tests HSE06 closed several narrow gaps, of up to 0.3 eV, and an optical one of 0.75 eV. A zero can also be false where the real crystal has a lower symmetry."}, "caution": "The crystal's structure or ground state is in some doubt; see the notes after the results.", "values": {"band_gap_eV": 0.0}, "measured": ["Measured on ZrGe (Pnma): band gap 0 eV (metallic, no gap)."], "structure": {"cell": {"a": 5.471}, "sites": [["Zr", "4a", 0, 0, 0], ["Ge", "4b", 0.5, 0.5, 0.5]], "relaxed_in": "r²SCAN", "starting_structure": "a calculated one from the Alexandria database"}, "ground_state": {"method": "r²SCAN", "program": "dft", "energy_above_hull_meV_per_atom": 20, "band_gap_eV": 0.0, "magnetic_order": "none"}, "notes_on_the_results": {"notes": ["The remaining notes are on the crystal's structure and ground state.", "The crystal lies 20 meV per atom above another structure of this formula, one from the Materials Project in space group Pnma."]}, "run_times": {"this_property": ["HSE06 single point with band energies (2 atoms, 7×7×7 k-mesh, bands at 6 k-points): 23 s on 16 vCPUs (AMD EPYC)."]}}